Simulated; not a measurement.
{"formula": "FePd2Se2", "space_group": "Ibam", "property": "core-level shift in X-ray photoemission", "of": {"line": "Pd 3d", "reference": "palladium, in space group 225"}, "method": {"name": "r²SCAN without spin–orbit coupling, with a core electron lifted to the Fermi level on one atom in a supercell of 80 atoms, and the valence electrons relaxed (ΔSCF). Our own script subtracts the reference crystal's result", "program": "VASP 6.6.1", "known_error": "Our only tests on magnets were ten lines of Fe, Co, Ni, NiO, Co₃Sn₂S₂, CuBi₂O₄ and VN (to which r²SCAN gives moments), of which divalent Cu's lay 1.5 eV below the measured one, and the others from 0.7 below to 0.4 above, while in ionic oxides without moments most lines were about 1 eV too high."}, "notes": ["A positive shift is a higher binding energy than the reference's. The initial-state part is from the level's depth in the ground state, and the screening part is positive where the hole is screened less well than in the reference. Satellites, vibrations and surfaces are left out.", "The level's depth is from the crystal's own cell, and the screening part from two runs of the supercell with the same settings, with the hole and without. There the hole's atom is a species of its own, and the others may have softer PAW files.", "The reference was calculated at its measured structure.", "The remaining notes are on the crystal's structure and ground state.", "r²SCAN can give a metal moments that are too large, or that the real one lacks, and can choose the wrong order."], "caution": "The crystal's structure or ground state is in some doubt; see the notes after the results.", "structure": {"cell": {"a": 6.147, "b": 10.888, "c": 4.985}, "sites": [["Fe", "4a", 0, 0, 0.25], ["Pd", "8j", 0.1249, 0.3907, 0], ["Se", "8j", 0.2185, 0.1453, 0]], "relaxed_in": "r²SCAN", "starting_structure": "a calculated one from the Materials Project"}, "values": {"binding_energy_from_the_fermi_level_eV": 335.66, "binding_energy_shift_eV": 0.58, "initial_state_part_eV": 0.14, "screening_part_eV": 0.43, "counted_from": "the Fermi level", "reference_counted_from": "the Fermi level"}, "ground_state": {"method": "r²SCAN", "program": "our DFT code", "energy_above_hull_meV_per_atom": 90, "magnetic_order": "antiferromagnetic"}, "notes_on_the_results": {"notes": ["The spins were started in the crystal's antiferromagnetic order. The reference, palladium, is calculated with no moments allowed, so any shift includes what the moments themselves do.", "The remaining notes are on the crystal's structure and ground state.", "In its magnetic order, a distortion strains the crystal by up to 0.5% and shifts atoms by up to 0.06 Å, which is averaged out in the structure that is given."]}, "run_times": {"this_property": ["VASP, r²SCAN ground state with its core levels, 2 runs: 15 s (1 atom, 24×24×24 k-mesh) and 98 min (20 atoms, 320 k-points, spin-polarised) on 16 vCPUs.", "VASP, r²SCAN ΔSCF core-level binding energy from a ground state and a core-hole run, 2 runs: 4.9 min (27 atoms, 4×4×4 k-mesh) and 2.2 h (80 atoms, 24 k-points, spin-polarised) on 16 vCPUs.", "Together these used 63 vCPU-hours.", "Its runs, timed or not, include those on its reference."]}}